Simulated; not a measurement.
{"formula": "La2NiCu3Sb4", "space_group": "P-4m2", "property": "plasma frequency and Fermi velocity", "method": {"name": "r²SCAN", "program": "The DFT code and BoltzTraP2 26.3.1", "known_error": "In our tests on 28 metals, its plasma frequencies missed the measured ones by 13% in the median and were mostly too high, most of all in the magnets Fe and FeSn, at 1.7 and 2.6 times the measured."}, "notes": ["BoltzTraP2 interpolated the bands from 1560 irreducible k-points. The sums over the Fermi surface are at 300 K, without spin–orbit coupling. The plasma frequency is Drude's, unscreened. All electrons are taken to have one mean free path λ, which isn't calculated. Correlations that make electrons heavier are left out."], "values": {"plasma_frequency_eV": 4.39, "rms_fermi_velocity_1e5_m_per_s": 8.51, "resistivity_times_mean_free_path_1e-16_ohm_m2": 24.0, "lowest_plasma_frequency_eV": 1.77, "highest_plasma_frequency_eV": 5.23, "resistivity_times_mean_free_path_along_best_axis_1e-16_ohm_m2": 17.7, "resistivity_times_mean_free_path_along_worst_axis_1e-16_ohm_m2": 84.8}, "structure": {"cell": {"a": 4.568, "c": 10.299}, "sites": [["La", "2g", 0, 0.5, 0.2324], ["Ni", "1a", 0, 0, 0], ["Cu", "1b", 0.5, 0.5, 0], ["Cu", "2g", 0, 0.5, 0.6312], ["Sb", "1c", 0.5, 0.5, 0.5], ["Sb", "1d", 0, 0, 0.5], ["Sb", "2g", 0, 0.5, 0.8763]], "relaxed_in": "r²SCAN", "starting_structure": "a calculated one from the Alexandria database"}, "ground_state": {"method": "r²SCAN", "program": "dft", "energy_above_hull_meV_per_atom": 86, "magnetic_order": "none"}, "notes_on_the_results": {"notes": ["The plasma frequency is 5.23 eV in the ab plane and 1.77 along c, with a root mean square of 4.39. On their own k-mesh, these sums have 0.22 states per eV and atom at the Fermi level.", "The resistivity times λ is 17.7 × 10⁻¹⁶ Ω m² in the ab plane and 84.8 along c, with a harmonic mean of 24.0."]}, "run_times": {"this_property": ["r²SCAN single point with band energies (10 atoms, 196 k-points, bands at 50 k-points): 41 s on 4 vCPUs (Intel Xeon).", "r²SCAN single point with band energies, 9 runs (10 atoms, 196 k-points): from 12 s (bands at 105 k-points) to 91 s (bands at 780 k-points) on 16 vCPUs, summing to 5.8 min.", "BoltzTraP2, band interpolation and Boltzmann transport, 5 runs (10 atoms, 6 bands): from 7 s (50 irreducible k-points) to 25 s (1,560 irreducible k-points) on 4 vCPUs (AMD EPYC), summing to 55 s.", "Together these used 1.7 vCPU-hours."]}}